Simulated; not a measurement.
{"material": "amorphous SiO₂/largely crystalline HfO₂ with an oxide layer of 50% Ge and 50% La", "family": "dipole layers between amorphous silica and largely crystalline hafnia", "design": {"dopant": "Ge", "codopant": "La", "share": 50}, "added_cations_1e14_per_cm2": {"Ge": 3.63, "La": 3.63}, "method": "Learned potentials made this structure. NEP89 quenched the two films, and PET-MAD relaxed them, and then, with every mass set to 25 u, melted the middle of the stack at 5000 K, held it at 3200 K for 4.5 ps, cooled it to 1400 K in 9 ps and then to 100 K, and relaxed it. r²SCAN at 500 eV (PAW, Γ point, dipole correction) then relaxed it for up to 12 steps, towards 0.12 eV/Å. Atoms tagged 0 stayed where the potentials put them, and those tagged 2 moved as one body. The undoped stacks' and crystalline oxides' values were calculated beforehand in the DFT code, with the same PAW files. A threshold shift is the vacuum step of a blank, which is the same stack with a layer of HfO₂, less this stack's.", "check_against_measurements": "This method missed its check: for six elements, differences between mean shifts were 0.32 V off, where 0.25 was allowed and predicting no change gives 0.44. That supports a large change's direction, and not its size. The other quantities are unchecked. No measured shift was compared for Ge.", "limits": "There is no silicon channel, gate metal or fixed charge, and the layer was put at the interface by hand. The potentials have no explicit long-range electrostatics. PET-MAD's energies favour large dipoles more than r²SCAN's do, so it probably exaggerates differences between layers. The slab's free faces can set its gap. The melt's height is fixed by an assumed volume for each oxide, which the added thickness mostly repeats.", "note": "This is one small glass. Its step scatters from glass to glass by 0.6 to 1.2 V, depending on the layer, so only the mean of many is a prediction. A state's shares are as the DFT code divides it among the atoms, and another division would give other shares.", "zero_of_the_shifts": "The blank only adds HfO₂ to HfO₂, which should shift nothing, yet its vacuum step lies 0.26 ± 0.05 V from that of the stack with no layer, for an unknown cause. So the zero of these shifts is unsure by about that much, and those from the blank were mostly more negative than the measured ones.", "threshold_shift_of_all_cells_V": {"mean": -0.325, "standard_error": 0.071, "cells": 128, "mean_from_the_stack_with_no_layer": -0.06}, "r2SCAN": {"vacuum_step_hafnia_less_silica_eV": -0.166, "slab_gap_eV": 3.912, "highest_filled_state_shares": {"O": 0.95, "Si": 0.0, "Hf": 0.05, "Ge": 0.0, "La": 0.0}, "lowest_empty_state_shares": {"O": 0.6, "Si": 0.08, "Hf": 0.06, "Ge": 0.17, "La": 0.09}, "threshold_shift_V": -1.762, "largest_force_left_eV_per_angstrom": 0.069, "dopants": {"Ge": {"effective_coordination_number": 3.9, "oxygen_bond_angstrom": 1.768, "share_of_its_oxygens_on_Si": 0.31, "share_of_its_oxygens_on_Hf": 0.56}, "La": {"effective_coordination_number": 5.03, "oxygen_bond_angstrom": 2.402, "share_of_its_oxygens_on_Si": 0.0, "share_of_its_oxygens_on_Hf": 0.87}}, "Si_O_Si_bridges": 44, "oxygens_on_one_Si": 8, "O_O_bonds": 0}, "structure_from_the_learned_potentials": {"cell_angstrom": [10.5, 10.5, 29.0], "elements": "O O O O Si O O Si Si Si O O Si O O O O Si Si O O O O O Si Si O Si O O O O O Si Si Si O Si Si Si Si O O O O O O Si O O O O O O O O O O Si Si Si O O Si O O Si O O O Si O O O O O Hf O O Hf O O O O Hf O O O O O O O Hf O Hf O Hf O O Hf O O Hf Hf Hf Hf O Hf Hf O O Hf O O Hf O O O O O O Hf Hf O Hf O O O O O Hf Hf Hf O O Hf O Hf O O Hf O O O O O O Ge O La O La O Ge O La Ge O O O O La O O O Ge", "tags": "1011010000011000100100010110010101111111100011011001010111101110100100012111122221221221111122111222111211122112121221212111211212122222122112221111111111111111111111", "positions_angstrom": [[2.409, 6.668, 10.048], [8.428, 9.501, 7.236], [1.256, 2.529, 9.398], [1.734, 5.969, 12.563], [6.46, 1.243, 5.759], [7.482, 8.874, 14.281], [7.334, 5.438, 5.476], [0.918, 10.482, 6.274], [5.293, 10.36, 8.004], [8.407, 6.592, 5.935], [3.147, 2.494, 5.842], [8.358, 2.131, 17.796], [7.568, 9.566, 10.794], [2.041, 4.934, 5.813], [6.105, 4.55, 7.726], [6.341, 0.931, 7.352], [5.066, 0.103, 9.577], [0.314, 2.493, 8.086], [7.405, 8.448, 7.931], [1.865, 9.592, 10.134], [0.814, 1.424, 6.996], [8.409, 8.034, 5.104], [5.873, 8.886, 7.543], [3.775, 4.148, 12.293], [0.693, 5.272, 6.68], [4.796, 9.573, 10.784], [5.231, 1.987, 12.377], [3.574, 0.929, 5.888], [9.287, 2.164, 8.479], [5.079, 3.132, 10.038], [3.861, 0.274, 7.363], [3.663, 10.112, 11.878], [2.281, 0.068, 5.375], [0.636, 9.346, 9.071], [3.971, 6.715, 10.392], [0.527, 5.109, 11.915], [8.669, 9.166, 11.885], [0.933, 6.54, 9.448], [9.124, 1.209, 9.787], [8.385, 8.166, 13.162], [2.01, 10.18, 11.636], [7.872, 6.982, 7.427], [10.147, 10.115, 5.325], [5.003, 0.852, 5.089], [6.165, 9.454, 11.602], [0.076, 7.902, 9.468], [0.218, 3.897, 7.345], [5.108, 3.454, 11.671], [1.028, 5.554, 15.784], [9.927, 5.966, 5.909], [1.153, 6.205, 7.908], [4.757, 5.572, 9.604], [7.592, 0.254, 5.099], [4.444, 8.209, 10.03], [3.555, 4.084, 7.853], [7.715, 0.603, 10.245], [4.176, 6.637, 12.014], [6.385, 4.377, 12.073], [0.864, 2.367, 10.97], [6.264, 4.364, 6.094], [3.29, 5.593, 12.907], [10.052, 10.434, 9.477], [0.122, 5.515, 10.395], [4.898, 4.13, 8.767], [9.787, 1.986, 11.051], [6.743, 2.852, 5.645], [3.355, 4.049, 6.227], [1.158, 3.633, 11.856], [0.94, 9.397, 7.477], [4.732, 4.597, 5.539], [8.635, 9.6, 5.626], [7.552, 8.557, 9.533], [4.669, 9.43, 22.095], [8.553, 9.388, 18.081], [4.12, 2.315, 18.207], [1.108, 0.756, 19.926], [2.421, 2.278, 19.64], [7.438, 0.684, 23.855], [2.14, 9.428, 21.889], [0.898, 2.431, 23.477], [7.438, 7.686, 23.867], [10.088, 3.215, 15.492], [7.438, 4.179, 23.861], [4.995, 4.184, 23.904], [4.527, 7.813, 18.048], [4.994, 7.678, 23.906], [4.673, 2.433, 22.09], [5.666, 9.028, 19.166], [8.77, 0.705, 20.232], [8.45, 4.219, 20.31], [8.177, 7.563, 20.151], [5.106, 10.325, 14.122], [6.143, 2.431, 23.484], [9.916, 9.43, 22.098], [2.43, 7.066, 15.76], [2.628, 7.042, 17.726], [7.673, 2.429, 19.688], [4.996, 0.683, 23.906], [7.389, 5.939, 21.906], [6.142, 9.43, 23.487], [4.119, 8.17, 15.94], [3.391, 9.658, 18.119], [5.886, 9.051, 15.426], [0.893, 5.931, 23.48], [4.93, 0.456, 18.374], [2.205, 9.509, 19.79], [6.289, 7.596, 16.931], [3.555, 7.681, 22.375], [6.137, 5.932, 23.487], [1.355, 2.371, 17.941], [5.771, 4.146, 16.731], [8.802, 7.682, 22.388], [1.266, 9.577, 12.9], [7.388, 9.432, 21.902], [7.032, 5.674, 19.854], [4.672, 5.933, 22.087], [10.25, 4.185, 23.908], [9.862, 7.963, 13.8], [2.191, 7.684, 23.853], [7.872, 5.64, 18.126], [9.918, 5.934, 22.094], [2.448, 5.853, 19.497], [7.522, 9.52, 19.73], [3.597, 0.676, 20.209], [3.558, 4.182, 22.372], [3.187, 4.102, 20.275], [7.727, 4.382, 14.584], [2.145, 2.433, 21.889], [3.251, 7.695, 20.168], [2.191, 4.178, 23.846], [9.812, 5.078, 14.879], [3.56, 0.681, 22.372], [8.806, 4.183, 22.387], [10.251, 0.682, 23.906], [9.92, 2.435, 22.094], [0.896, 9.428, 23.479], [9.892, 0.237, 15.082], [8.808, 0.682, 22.384], [2.191, 0.679, 23.843], [6.361, 0.894, 19.637], [6.901, 5.784, 16.303], [2.142, 5.937, 21.893], [10.249, 7.679, 23.911], [7.393, 2.437, 21.9], [6.053, 3.771, 19.482], [1.236, 8.617, 15.569], [3.169, 4.628, 17.781], [4.807, 4.078, 18.211], [5.13, 6.013, 18.902], [2.105, 3.324, 16.06], [5.996, 0.093, 16.693], [10.25, 0.493, 18.097], [0.65, 8.911, 18.819], [6.934, 5.467, 13.334], [8.799, 6.407, 15.906], [9.737, 7.187, 18.093], [4.204, 1.076, 13.459], [1.812, 1.261, 11.614], [3.012, 1.835, 14.374], [0.601, 5.763, 19.233], [9.802, 5.09, 12.912], [8.212, 1.968, 15.59], [6.012, 6.351, 14.512], [3.369, 5.712, 14.495], [7.801, 6.775, 12.544], [0.242, 9.393, 14.372]]}, "structure_after_r2SCAN": {"cell_angstrom": [10.5, 10.5, 29.0], "elements": "O O O O Si O O Si Si Si O O Si O O O O Si Si O O O O O Si Si O Si O O O O O Si Si Si O Si Si Si Si O O O O O O Si O O O O O O O O O O Si Si Si O O Si O O Si O O O Si O O O O O Hf O O Hf O O O O Hf O O O O O O O Hf O Hf O Hf O O Hf O O Hf Hf Hf Hf O Hf Hf O O Hf O O Hf O O O O O O Hf Hf O Hf O O O O O Hf Hf Hf O O Hf O Hf O O Hf O O O O O O Ge O La O La O Ge O La Ge O O O O La O O O Ge", "tags": "1011010000011000100100010110010101111111100011011001010111101110100100012111122221221221111122111222111211122112121221212111211212122222122112221111111111111111111111", "positions_angstrom": [[2.471, 6.707, 10.046], [8.428, 9.501, 7.236], [1.288, 2.43, 9.37], [1.878, 5.807, 12.571], [6.46, 1.243, 5.759], [7.707, 8.553, 14.155], [7.334, 5.438, 5.476], [0.918, 10.482, 6.274], [5.293, 10.36, 8.004], [8.407, 6.592, 5.935], [3.147, 2.494, 5.842], [8.894, 1.308, 17.753], [7.666, 9.488, 10.808], [2.041, 4.934, 5.813], [6.105, 4.55, 7.726], [6.341, 0.931, 7.352], [5.106, 0.066, 9.58], [0.314, 2.493, 8.086], [7.405, 8.448, 7.931], [1.958, 9.538, 10.108], [0.814, 1.424, 6.996], [8.409, 8.034, 5.104], [5.873, 8.886, 7.543], [3.923, 3.979, 12.168], [0.693, 5.272, 6.68], [4.907, 9.528, 10.79], [5.344, 1.772, 12.301], [3.574, 0.929, 5.888], [9.287, 2.164, 8.479], [5.137, 3.038, 9.943], [3.861, 0.274, 7.363], [3.764, 10.058, 11.874], [2.281, 0.068, 5.375], [0.691, 9.338, 9.083], [4.026, 6.677, 10.434], [0.677, 4.989, 11.864], [8.802, 8.964, 11.803], [0.994, 6.544, 9.456], [9.163, 1.202, 9.797], [8.59, 7.866, 13.022], [2.099, 10.048, 11.646], [7.872, 6.982, 7.427], [10.147, 10.115, 5.325], [5.003, 0.852, 5.089], [6.267, 9.42, 11.618], [0.118, 7.896, 9.48], [0.218, 3.897, 7.345], [5.243, 3.24, 11.594], [1.199, 5.163, 15.806], [9.927, 5.966, 5.909], [1.153, 6.205, 7.908], [4.772, 5.528, 9.623], [7.592, 0.254, 5.099], [4.56, 8.147, 10.078], [3.555, 4.084, 7.853], [7.795, 0.537, 10.286], [4.254, 6.523, 12.04], [6.554, 4.126, 11.948], [0.923, 2.259, 10.949], [6.264, 4.364, 6.094], [3.436, 5.368, 12.862], [10.133, 10.451, 9.492], [0.234, 5.474, 10.383], [4.898, 4.13, 8.767], [9.819, 2.006, 11.047], [6.743, 2.852, 5.645], [3.355, 4.049, 6.227], [1.362, 3.542, 11.739], [0.94, 9.397, 7.477], [4.732, 4.597, 5.539], [8.635, 9.6, 5.626], [7.571, 8.525, 9.52], [5.253, 8.546, 21.991], [9.052, 8.512, 17.985], [4.649, 1.501, 18.17], [1.635, -0.103, 19.782], [2.931, 1.442, 19.547], [8.022, -0.2, 23.751], [2.724, 8.545, 21.785], [1.482, 1.547, 23.373], [8.022, 6.803, 23.763], [10.28, 2.804, 15.436], [8.022, 3.296, 23.757], [5.579, 3.301, 23.8], [4.976, 7.055, 17.975], [5.578, 6.795, 23.802], [5.257, 1.549, 21.986], [6.171, 8.202, 19.111], [9.328, -0.18, 20.122], [9.014, 3.369, 20.184], [8.739, 6.685, 20.043], [5.316, 10.054, 14.168], [6.727, 1.547, 23.38], [10.5, 8.546, 21.994], [2.691, 6.634, 15.743], [3.099, 6.232, 17.617], [8.223, 1.56, 19.634], [5.58, -0.201, 23.802], [7.973, 5.056, 21.802], [6.726, 8.546, 23.383], [4.385, 7.665, 15.834], [3.876, 8.861, 18.077], [6.118, 8.54, 15.31], [1.477, 5.047, 23.376], [5.429, -0.35, 18.398], [2.681, 8.661, 19.712], [6.612, 7.03, 16.764], [4.139, 6.797, 22.271], [6.721, 5.048, 23.383], [1.822, 1.598, 17.87], [6.365, 3.29, 16.583], [9.386, 6.799, 22.284], [1.495, 9.308, 12.908], [7.972, 8.548, 21.798], [7.614, 4.806, 19.728], [5.256, 5.049, 21.983], [10.834, 3.301, 23.804], [10.081, 7.641, 13.618], [2.775, 6.8, 23.749], [8.365, 4.858, 17.946], [10.502, 5.051, 21.99], [2.985, 4.983, 19.392], [8.052, 8.653, 19.639], [4.116, -0.165, 20.14], [4.142, 3.298, 22.268], [3.754, 3.245, 20.168], [7.97, 4.005, 14.429], [2.729, 1.55, 21.785], [3.809, 6.83, 20.039], [2.775, 3.294, 23.742], [10.046, 4.645, 14.786], [4.144, -0.203, 22.268], [9.39, 3.299, 22.283], [10.835, -0.201, 23.802], [10.504, 1.551, 21.99], [1.48, 8.545, 23.375], [10.158, -0.206, 15.134], [9.392, -0.202, 22.28], [2.775, -0.205, 23.739], [6.909, 0.039, 19.602], [7.218, 5.197, 16.243], [2.726, 5.054, 21.789], [10.833, 6.795, 23.807], [7.977, 1.553, 21.796], [6.622, 2.933, 19.344], [1.44, 8.188, 15.564], [3.722, 3.815, 17.672], [5.363, 3.224, 18.064], [5.741, 5.183, 18.624], [2.234, 2.845, 16.086], [6.429, -0.551, 16.655], [10.738, -0.376, 17.917], [1.157, 8.029, 18.723], [7.182, 5.143, 13.237], [9.028, 5.967, 15.784], [10.266, 6.333, 17.973], [4.431, 0.795, 13.453], [1.736, 1.094, 11.658], [3.208, 1.561, 14.317], [1.162, 4.809, 19.077], [9.942, 4.844, 12.828], [8.381, 1.493, 15.63], [6.248, 5.932, 14.464], [3.538, 5.322, 14.443], [7.954, 6.503, 12.406], [0.466, 8.981, 14.353]]}, "run_times": ["melt and quench of 2 cells with the learned potential PET-MAD, 64 runs (166 atoms): 2,904 to 7,029 s each on 4 vCPUs (AMD EPYC, Intel Xeon).", "r²SCAN relaxation, 128 runs (166 atoms): 100 to 1,535 s each on 16 vCPUs (AMD EPYC, Intel Xeon).", "HSE06 single point, 4 runs (166 atoms): 404 to 807 s each on 16 vCPUs (AMD EPYC, Intel Xeon)."]}